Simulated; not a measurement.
{"formula": "ZrV2O6", "space_group": "Cm", "property": "dielectric response", "method": {"name": "r²SCAN+U (U = 1 eV on V) finite displacements for the vibrations and the Born charges, by forces and Berry phases, and HSE06 perturbation theory for the electronic permittivity, at 0 K, in its magnetic order and averaged over that order's domains", "program": "dft", "known_error": "In our tests of this method on magnetic insulators in which HSE06 gave a value, most of them with a U, the electronic permittivity was typically 5% from the measured one (12 crystals, whose mean errors reached 10%), and the static one typically 7% (15, many measured at room temperature, whose mean errors reached 21%)."}, "notes": ["Perturbation theory here doesn't take r²SCAN with spin, so the electronic permittivity is HSE06's, on the same structure.", "The indices and the reflectance, at normal incidence, hold well below the gap and above the vibrations, and the polarisability is by Clausius and Mossotti's relation. A single permittivity is a mean over directions, and the single index and the reflectance follow from the mean electronic permittivity. The principal indices are listed lowest first, and the birefringence is their spread.", "Tensors have x along a and y in the plane of a and b, and a Born tensor is that of the atom at its site's listed position, with a row for each direction of the field. An element's sites are numbered in the structure's order.", "The listed frequencies are harmonic, at Γ and transverse, with each degenerate set given once. Stability away from Γ wasn't calculated.", "The static permittivity is for a cell that keeps its shape, so it leaves out any part from a piezoelectric strain.", "The remaining notes are on the crystal's structure and ground state.", "r²SCAN+U can choose the wrong magnetic order, or give one to a crystal that really has none.", "A U can give moments to a compound with one d electron that really has none, as it does the metal SrVO₃, and VO₂, whose ions really pair."], "caution": "Some of these results are doubtful; see the notes after them.", "values": {"static_permittivity": 30.8, "electronic_permittivity": 5.2, "ionic_permittivity": 25.6, "refractive_index": 2.28, "principal_refractive_indices": [2.219, 2.26, 2.362], "birefringence": 0.143, "reflectance_below_the_gap": 0.152, "electronic_polarisability_Å3_per_formula_unit": 14.2, "static_permittivity_tensor": [[27.4, 0, 7.4], [0, 23.1, 0], [7.4, 0, 42.0]], "electronic_permittivity_tensor": [[5.57, 0, 0.08], [0, 5.11, 0], [0.08, 0, 4.93]], "born_charges_e": [{"site": "Zr", "mean": 6.15, "tensor": [[5.9, 0, -1.59], [0, 6.16, 0], [0.38, 0, 6.38]]}, {"site": "V1", "mean": 4.82, "tensor": [[5.63, 0, 0.57], [0, 4.83, 0], [-0.07, 0, 3.99]]}, {"site": "V2", "mean": 4.96, "tensor": [[6.02, 0, 0.27], [0, 4.58, 0], [-0.52, 0, 4.28]]}, {"site": "O1", "mean": -2.68, "tensor": [[-4.37, 0, 1.11], [0, -0.9, 0], [0.76, 0, -2.78]]}, {"site": "O2", "mean": -2.51, "tensor": [[-1.82, 0, 0.12], [0, -3.99, 0], [0.36, 0, -1.72]]}, {"site": "O3", "mean": -2.65, "tensor": [[-2.37, 0, -1.25], [0, -2.61, 0], [-1.47, 0, -2.97]]}, {"site": "O4", "mean": -2.67, "tensor": [[-2.2, 0, -1.09], [0, -3.05, 0], [-1.23, 0, -2.75]]}, {"site": "O5", "mean": -2.63, "tensor": [[-2.02, 0, 0.56], [0, -4.15, 0], [0.68, 0, -1.72]]}, {"site": "O6", "mean": -2.78, "tensor": [[-4.77, 0, 1.3], [0, -0.86, 0], [1.1, 0, -2.71]]}], "infrared_active_frequencies_cm-1": [95, 131, 199, 208, 233, 247, 252, 271, 282, 333, 345, 376, 381, 419, 467, 490, 503, 508, 584, 586, 696, 705, 710, 820], "permittivity_that_each_adds": [9.83, 2.82, 0.09, 0.0, 3.23, 0.0, 0.79, 0.06, 1.05, 0.74, 0.51, 1.53, 0.21, 0.51, 0.68, 0.85, 0.06, 0.24, 1.12, 0.72, 0.13, 0.0, 0.44, 0.01], "other_optical_frequencies_cm-1": [], "highest_polar_longitudinal_frequency_cm-1": 929}, "structure": {"cell": {"a": 9.677, "b": 3.642, "c": 6.553, "beta": 118.35}, "sites": [["Zr", "2a", 0, 0, 0], ["V", "2a", 0.165, 0, 0.6087], ["V", "2a", 0.8012, 0, 0.3581], ["O", "2a", 0.0132, 0, 0.6849], ["O", "2a", 0.2367, 0, 0.3525], ["O", "2a", 0.3469, 0, 0.8836], ["O", "2a", 0.6303, 0, 0.0659], ["O", "2a", 0.7109, 0, 0.5765], ["O", "2a", 0.9512, 0, 0.278]], "relaxed_in": "r²SCAN+U (U = 1 eV on V)", "starting_structure": "a calculated one from the Alexandria database"}, "ground_state": {"method": "r²SCAN+U", "program": "dft", "energy_above_hull_meV_per_atom": 63, "magnetic_order": "antiferromagnetic"}, "notes_on_the_results": {"notes": ["Of the 25.6 that the ions add to the mean permittivity, 9.83 comes from the vibration at 95 cm⁻¹ (kinetic energy 46% O, 44% Zr and 11% V), 3.23 from that at 233 cm⁻¹ (51% Zr, 38% O and 11% V) and 2.82 from that at 131 cm⁻¹ (64% Zr, 21% V and 14% O). The polar vibrations' mean frequency, weighted by what each adds and taken over inverse squares, is 136 cm⁻¹.", "The lowest optical vibration's kinetic energy is 46% O, 44% Zr and 11% V, and the highest one's 94% O.", "Where the gap without exact exchange is narrow or closed, as it is here, HSE06's electronic permittivity can be far off.", "For comparison, the crystal was relaxed again and calculated wholly in PBEsol, with a U of 2.4 eV on V. Its volume there is 1.0% smaller. That gives a mean electronic permittivity of 6.44 and a static one of 38.7, with the lowest vibration at 72 cm⁻¹. That relaxation, and any run in PBEsol with phonons or Berry phases, count in this record's times, but not in its values."]}, "run_times": {"this_property": ["r²SCAN+U finite-difference Γ-point phonons with their ground state (18 atoms, 120 k-points, spin-polarised): 68 min on 16 vCPUs (AMD EPYC).", "r²SCAN+U single point with Berry-phase polarisation, 55 runs (18 atoms, 210 k-points, spin-polarised): 1.9 to 3.5 min each on 16 vCPUs (AMD EPYC), summing to 2.6 h.", "HSE06 single point (18 atoms, 45 k-points, spin-polarised): 8.1 min on 16 vCPUs (AMD EPYC).", "HSE06 DFPT permittivity and Born charges with their ground state (18 atoms, 45 k-points, spin-polarised): 29 min on 32 vCPUs (AMD EPYC).", "PBEsol+U single point, 4 runs (18 atoms, spin-polarised): from 17 s (36 k-points, light settings) to 35 s (48 k-points) on 4 vCPUs (AMD EPYC), summing to 1.8 min.", "PBEsol+U single point (18 atoms, 200 k-points, spin-polarised): 35 s on 16 vCPUs (AMD EPYC).", "PBEsol+U search for the lowest filling of the orbitals, 2 runs (18 atoms, 12 k-points, spin-polarised, light settings): 8 to 18 s each on 4 vCPUs (AMD EPYC).", "PBEsol+U relaxation (18 atoms, 48 k-points, spin-polarised, 8 steps): 30 s on 16 vCPUs (AMD EPYC).", "PBEsol+U single point with band energies, 3 runs (18 atoms, 200 k-points, spin-polarised): from 32 s (bands at 60 k-points) to 66 s (bands at 191 k-points) on 16 vCPUs (AMD EPYC), summing to 2.2 min.", "PBEsol+U DFPT Γ-point phonons, permittivity and Born charges with their ground state (18 atoms, 120 k-points, 144-point k-mesh for the field's response in a reduced basis, spin-polarised): 70 min on 16 vCPUs (AMD EPYC).", "Together these used 97 vCPU-hours."]}}